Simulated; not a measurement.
{"formula": "ZrIrPdSn", "space_group": "F-43m", "property": "optical response and colour of a metal", "method": {"name": "r²SCAN", "program": "dft", "known_error": "In our tests on 21 metals, its reflectance near 633 nm missed the measured one by 4 percentage points in the median, but by 19 to 28 in copper, TiN and AuAl₂, and in an earlier test by 38 in VN."}, "notes": ["The spectrum is that of independent particles, without local fields or spin–orbit coupling. The free electrons' damping isn't calculated, but taken as 0.1 eV. The transitions between bands are smeared by 0.1 eV, and their lifetimes, which would smooth peaks and dips, are left out.", "A reflectance is a flat surface's at normal incidence, and the colour is that of its mirror reflection in daylight. They and ε are means over polarisations. The film is free-standing and has that mean ε, and the sunlight is AM1.5G. The sphere is far smaller than the wavelength, and a value for a range is a mean over photon energy. The dip is the lowest clear local minimum from 390 to 750 nm, and its place is only rough.", "The lowest plasmon is taken as the first energy at which ε₁ rises through zero with an ε₂ under 2, or under 5 if that zero is sharp. The strongest peak of energy loss can lie far higher. Over 8 eV ε₁ often grazes zero, so the plasmon can be many eV wide, and another zero could have counted. Its energy hasn't been tested against measurement."], "structure": {"cell": {"a": 6.56}, "sites": [["Zr", "4a", 0, 0, 0], ["Ir", "4c", 0.25, 0.25, 0.25], ["Pd", "4d", 0.75, 0.75, 0.75], ["Sn", "4b", 0.5, 0.5, 0.5]], "relaxed_in": "r²SCAN", "starting_structure": "a calculated one from the Alexandria database"}, "values": {"unscreened_plasma_energy_of_free_electrons_eV": 4.13, "lowest_plasmon_eV": 14.4, "interband_onset_eV": null, "reflectance_percent": {"450 nm": 43, "550 nm": 48, "633 nm": 48, "650 nm": 47}, "permittivity_at_633_nm": {"ε1": 8.5, "ε2": 19}, "dip_in_reflectance": {"wavelength_nm": 480, "reflectance_percent": 40}, "interband_ε2": {"0.5 eV": 42, "0.75 eV": 20, "1 eV": 12, "1.25 eV": 17, "1.5 eV": 18, "2 eV": 18, "3 eV": 17, "5 eV": 13}, "colour_CIELAB": {"L*": 74, "a*": -1, "b*": 4, "C*": 4}, "sunlight_absorbed_by_an_opaque_piece_percent": 50, "daylight_through_a_10_nm_film_percent": 25, "absorption_of_a_small_sphere_in_water_um2_per_um3": {"400 to 700 nm": 12, "700 to 1350 nm": 6.8}, "mean_interband_ε2_from_800_to_2500_nm": 20}, "ground_state": {"method": "r²SCAN", "program": "dft", "energy_above_hull_meV_per_atom": 99, "magnetic_order": "none"}, "notes_on_the_results": {"notes": ["The mean ε₁ first rises through zero at 1.04 eV, but with an ε₂ of 13 that is too damped to count as a plasmon. The lowest zero that is sharp, or has little loss, is the plasmon at 14.40 eV.", "Up to 8 eV, the mean ε₂ of the transitions between bands has 5 peaks, of which the lowest in energy and the most prominent are 25 at 1.4 eV, 19 at 2.2 eV, 18 at 2.9 eV and 19 at 4.5 eV. It is already over 1 at 0.3 eV, the lowest energy that is looked at, so no onset is given. A clear window, in which it stays under 1 just above the plasmon, is looked for only where the plasmon lies under 5 eV.", "Between 0.5 and 5 eV, a small sphere of it in water absorbs with its most prominent peak at 1.56 eV, where its cross-section for each volume is 11 μm² per μm³ and ε is 1.4 + 14i. By 5 eV that cross-section has risen further, to 40. The sphere's plasmon needs ε₁ near −3.5 and a small ε₂."]}, "run_times": {"this_property": ["r²SCAN single point with independent-particle optics (4 atoms, 1,024 k-points, 68 bands, k·p interpolation between the k-points): 36 s on 4 vCPUs (AMD EPYC)."]}}